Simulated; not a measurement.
{"material": "amorphous In₃₈Sn₃₁Zn₃₁ oxide", "family": "amorphous oxide semiconductors", "design": {"base": "Zn", "second": "In", "second_percent": 38, "third": "Sn", "third_percent": 31, "fourth": null, "fourth_percent": 0}, "nominal_atomic_percent": {"In": 15.2, "O": 60.0, "Sn": 12.4, "Zn": 12.4}, "method": "One cell of this glass, which learned potentials quenched from the melt and DFT then relaxed. One cell's values scatter about the glass's. Springs kept the hot anions from pairing. So fast a quench leaves more disorder than a real glass has, and the composition may really crystallise or unmix. VASP then calculated the cells in r²SCAN+rVV10 at one k-point, without spin. A cell counts as relaxed if no force is over 0.15 eV/Å. A learned potential proposes how the ions follow a strain or a field, and directions in which it slides are pinned. That can leave one cell's modulus a fifth too high. The moduli are Voigt's averages, an upper bound. Neighbours are counted within 1.32 times the cation's usual distance to its three nearest anions, and their means are over the cations. The mean bond length averages each kind of bond's median. The formation energy is from the elements' crystals and molecules, whose runs had their own cutoff and k-meshes, with no correction. The electrons' responses are plain r²SCAN's. ε∞ is from our DFT code, by perturbation theory on a 3×3×3 mesh, with the cells as VASP had relaxed them. The ions' part of κ is VASP's, with Born charges from a finite field at one k-point. The spectrum is VASP's, of independent electrons on a 3×3×3 mesh, with the empty bands raised by HSE06's shift. Tauc's line is fitted where α is 30,000 to 200,000 per cm, and no gap is given where it ends well below the cells' lowest transitions. The index is at 633 nm, from our DFT code's ε∞, with that spectrum's dispersion.", "check_against_measurements": {"summary": "Against measurements on dense films and bulk glasses of oxides and oxynitrides, this method's mean error, and its root-mean-square error in a change, were: density 1% low and 5% (45 cases); Young's modulus 18% low and 21% (29 cases); index 1% high and 3% (34 cases); dielectric constant κ 3% low and 37% (76 cases); Tauc gap 13% low and 23% (31 cases, and 1 with no value). Over amorphous materials of all sorts, they were 1% high and 2% for 50 bond lengths, and 1% high and 13% for 53 coordination numbers. No formation energy or thermal conductivity was compared. Those cases had ε∞ from VASP's finite field at one k-point, so the index and κ with our DFT code's ε∞ haven't been compared with measurements.", "properties": {"density": {"bar": "met", "least_change_taken_as_resolved": "12%"}, "Young's modulus": {"bar": "missed, with an error in a change of 21% (23% among films), against a bar of 11% and 64% for predicting no change", "least_change_taken_as_resolved": "26%"}, "refractive index": {"bar": "missed, with an error in a change of 4.1% among films, against a bar of 3.5% and 19% for predicting no change", "least_change_taken_as_resolved": "7%"}, "dielectric constant κ": {"bar": "missed, with an error in a change of 37% (45% among films), against a bar of 15% and 90% for predicting no change", "least_change_taken_as_resolved": "57%"}, "mean bond length": {"bar": "missed, with an error in a change of 2.7% among films, against a bar of 2% and 22% for predicting no change", "least_change_taken_as_resolved": "4%"}, "mean coordination number": {"bar": "missed, with an error in a change of 13% (15% among films), against a bar of 10% and 69% for predicting no change", "least_change_taken_as_resolved": "17%"}}}, "atoms_in_the_cell": {"In": 16, "O": 63, "Sn": 13, "Zn": 13}, "density_g_per_cm3": 6.637, "youngs_modulus_gpa": 123.331, "mean_coordination": 5.429, "mean_bond_length_angstrom": 2.101, "formation_energy_ev_per_atom": -1.736, "static_dielectric_constant": 14.695, "refractive_index": 2.183, "bulk_modulus_gpa": 121.909, "shear_modulus_gpa": 46.317, "electronic_dielectric_constant": 4.472, "hse06_gap_between_levels_at_gamma_ev": 2.024, "failures": [], "structure_from_the_learned_potential": {"cubic_cell_side_angstrom": 10.958, "positions_angstrom": {"In": [[2.524, 8.243, 7.298], [8.541, 4.771, 7.413], [1.071, 5.45, 6.605], [4.139, 1.644, 3.411], [1.753, 6.334, 1.052], [10.344, 10.239, 3.492], [5.562, 0.718, 0.172], [0.378, 3.15, 9.709], [2.204, 9.592, 1.775], [10.417, 0.082, 10.693], [7.673, 10.865, 5.595], [6.135, 4.101, 2.069], [10.912, 0.176, 7.284], [6.061, 3.201, 5.597], [9.208, 5.566, 4.507], [7.593, 9.295, 8.738]], "O": [[0.997, 9.44, 6.512], [6.239, 9.615, 10.432], [10.312, 4.387, 6.199], [2.212, 5.65, 3.148], [7.806, 3.182, 2.76], [9.839, 5.746, 2.463], [0.95, 9.703, 9.789], [4.612, 5.199, 1.387], [0.367, 0.022, 1.694], [10.956, 6.6, 10.78], [2.456, 6.798, 5.693], [8.989, 1.26, 6.783], [9.714, 9.341, 8.035], [0.809, 7.915, 2.064], [2.402, 2.677, 2.522], [9.474, 9.676, 5.377], [1.356, 9.565, 3.842], [10.413, 2.756, 0.681], [4.402, 7.204, 3.731], [1.579, 1.537, 10.568], [6.981, 2.843, 7.518], [10.456, 1.338, 8.98], [6.707, 10.697, 7.445], [6.666, 9.057, 4.903], [0.527, 1.709, 5.834], [6.98, 5.309, 8.647], [6.744, 2.206, 10.035], [4.324, 1.272, 9.477], [1.942, 4.463, 0.034], [4.555, 4.475, 9.299], [5.947, 8.655, 2.234], [7.131, 0.263, 1.508], [3.197, 6.612, 8.424], [8.089, 3.826, 5.4], [4.953, 2.304, 1.543], [3.235, 7.838, 0.845], [8.413, 0.101, 9.808], [3.546, 10.461, 0.315], [5.559, 6.966, 10.193], [7.843, 7.317, 1.068], [0.404, 7.136, 7.839], [3.838, 10.481, 3.046], [3.649, 9.457, 8.668], [3.875, 9.359, 5.798], [10.447, 3.467, 3.57], [4.875, 3.898, 3.985], [1.604, 3.841, 8.046], [7.238, 6.194, 4.109], [7.734, 4.612, 0.591], [2.307, 4.117, 5.387], [9.345, 3.66, 8.98], [9.083, 0.952, 4.08], [9.554, 9.148, 0.16], [5.235, 5.565, 6.242], [2.042, 0.786, 7.756], [8.63, 6.724, 6.446], [3.078, 1.246, 5.112], [6.037, 7.942, 7.556], [6.193, 1.287, 4.535], [8.846, 9.055, 2.669], [8.572, 7.429, 9.285], [4.372, 2.807, 6.936], [10.845, 6.862, 5.001]], "Sn": [[8.369, 1.824, 8.77], [4.892, 9.125, 4.01], [5.179, 6.211, 8.283], [7.595, 9.353, 1.007], [10.538, 8.089, 9.562], [10.176, 8.136, 6.411], [9.744, 2.54, 5.261], [2.631, 0.115, 9.563], [5.344, 2.788, 8.704], [2.4, 2.41, 6.581], [9.325, 3.979, 1.754], [3.78, 5.542, 4.685], [7.425, 6.217, 10.418]], "Zn": [[7.497, 7.839, 3.313], [4.831, 7.06, 1.717], [3.41, 3.662, 1.109], [9.91, 7.49, 1.498], [2.299, 10.482, 5.216], [2.703, 4.959, 9.299], [1.078, 1.822, 1.498], [7.476, 1.317, 3.003], [6.718, 7.089, 5.855], [5.073, 9.745, 7.286], [1.39, 7.46, 3.921], [4.421, 8.657, 10.397], [1.362, 3.944, 3.595]]}}, "structure_relaxed_by_dft": {"cubic_cell_side_angstrom": 10.943, "positions_angstrom": {"In": [[2.517, 8.241, 7.283], [8.537, 4.779, 7.411], [1.074, 5.439, 6.603], [4.143, 1.646, 3.409], [1.741, 6.319, 1.063], [10.334, 10.219, 3.489], [5.567, 0.726, 0.174], [0.385, 3.151, 9.706], [2.204, 9.577, 1.771], [10.393, 0.091, 10.69], [7.664, 10.844, 5.589], [6.131, 4.113, 2.087], [10.905, 0.171, 7.289], [6.055, 3.19, 5.597], [9.193, 5.544, 4.487], [7.57, 9.277, 8.719]], "O": [[0.985, 9.425, 6.498], [6.228, 9.612, 10.411], [10.305, 4.37, 6.205], [2.203, 5.643, 3.139], [7.8, 3.188, 2.778], [9.845, 5.73, 2.445], [0.938, 9.707, 9.757], [4.601, 5.185, 1.375], [0.362, 0.011, 1.689], [0.01, 6.581, 10.75], [2.447, 6.794, 5.686], [8.986, 1.252, 6.783], [9.682, 9.322, 8.02], [0.799, 7.914, 2.052], [2.405, 2.671, 2.533], [9.445, 9.647, 5.358], [1.359, 9.553, 3.833], [10.39, 2.714, 0.686], [4.383, 7.196, 3.708], [1.601, 1.554, 10.561], [6.978, 2.829, 7.513], [10.453, 1.343, 8.976], [6.694, 10.699, 7.435], [6.662, 9.034, 4.897], [0.538, 1.698, 5.824], [6.957, 5.287, 8.634], [6.749, 2.221, 10.042], [4.337, 1.262, 9.456], [1.917, 4.45, 0.035], [4.538, 4.475, 9.294], [5.937, 8.649, 2.226], [7.137, 0.268, 1.503], [3.183, 6.608, 8.403], [8.082, 3.817, 5.402], [4.957, 2.308, 1.543], [3.218, 7.823, 0.832], [8.399, 0.103, 9.785], [3.538, 10.453, 0.323], [5.553, 6.961, 10.183], [7.826, 7.302, 1.07], [0.39, 7.116, 7.829], [3.836, 10.477, 3.038], [3.638, 9.449, 8.656], [3.871, 9.338, 5.789], [10.43, 3.46, 3.569], [4.871, 3.894, 3.983], [1.605, 3.832, 8.036], [7.222, 6.157, 4.072], [7.727, 4.598, 0.594], [2.307, 4.112, 5.378], [9.339, 3.671, 8.986], [9.08, 0.949, 4.08], [9.534, 9.133, 0.145], [5.227, 5.576, 6.232], [2.042, 0.789, 7.75], [8.605, 6.713, 6.424], [3.102, 1.245, 5.119], [6.028, 7.946, 7.555], [6.187, 1.274, 4.535], [8.829, 9.05, 2.661], [8.564, 7.397, 9.265], [4.369, 2.823, 6.939], [10.821, 6.847, 4.986]], "Sn": [[8.362, 1.832, 8.763], [4.887, 9.112, 4.0], [5.168, 6.213, 8.271], [7.579, 9.339, 1.001], [10.521, 8.08, 9.547], [10.152, 8.118, 6.399], [9.739, 2.531, 5.266], [2.633, 0.125, 9.555], [5.349, 2.798, 8.707], [2.404, 2.411, 6.575], [9.317, 3.96, 1.748], [3.771, 5.539, 4.677], [7.416, 6.199, 10.403]], "Zn": [[7.496, 7.814, 3.3], [4.826, 7.05, 1.691], [3.402, 3.642, 1.093], [9.89, 7.48, 1.495], [2.298, 10.478, 5.206], [2.688, 4.966, 9.293], [1.092, 1.806, 1.51], [7.475, 1.316, 2.999], [6.702, 7.087, 5.835], [5.054, 9.762, 7.279], [1.379, 7.455, 3.916], [4.411, 8.655, 10.386], [1.356, 3.938, 3.598]]}}, "run_times": ["r²SCAN response to a field in our DFT code, 4 runs (105 atoms): 31 to 35 s each on one H100."]}